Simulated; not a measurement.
{"formula": "CsCeCo2Cl8", "space_group": "R-3", "property": "band gap", "method": {"name": "HSE06, without phonons or spin–orbit coupling", "program": "dft", "known_error": "In our tests on 44 magnetic insulators of 3d metals, HSE06 missed the measured gap, mostly an edge of absorption, by 0.7 eV on average, and was usually too wide."}, "notes": ["The least direct gap is taken within one spin.", "HSE06's band edges were sought on its k-mesh, at points where the ground state's bands lie at or near their edges, and where its own levels pointed to a narrower gap. So a place that symmetry doesn't fix is usually taken from those bands, and is only rough.", "Excitations within a partly filled d shell can absorb light far below this gap.", "Coordinates of k are in the reciprocal axes of the conventional cell.", "The remaining notes are on the crystal's structure and ground state.", "r²SCAN leaves the 4f electron of trivalent Ce at the Fermi level, which can make an insulator a metal. A partly filled 4f shell has several states in r²SCAN, and a calculation can end in one that is up to 0.1 eV per atom above the lowest.", "r²SCAN+U+rVV10 can choose the wrong magnetic order, or give one to a crystal that really has none."], "caution": "The crystal's structure or ground state is in some doubt; see the notes after the results.", "values": {"band_gap_eV": 4.21, "gap_type": "indirect", "valence_top_at": "near k = (0.2, 0.4, 1)", "conduction_bottom_at": "zone-boundary point k = (0, 0.5, 1)", "least_direct_gap_eV": 4.27, "least_direct_gap_at": "near k = (0.2, 0.4, 1)", "sizes_of_the_largest_moments_within_atomic_spheres_μB": {"Co": 2.57, "Ce": 0.99}}, "structure": {"cell": {"a": 6.476, "c": 27.827}, "sites": [["Cs", "3a", 0, 0, 0], ["Ce", "3b", 0, 0, 0.5], ["Co", "6c", 0, 0, 0.2536], ["Cl", "6c", 0, 0, 0.3327], ["Cl", "18f", 0.0201, 0.3413, 0.776]], "relaxed_in": "r²SCAN+U+rVV10 (U = 2.3 eV on Co)", "starting_structure": "a calculated one from the Alexandria database"}, "ground_state": {"method": "r²SCAN+U+rVV10", "program": "dft", "energy_above_hull_meV_per_atom": 77, "band_gap_eV": 1.21, "magnetic_order": "ferromagnetic", "kind_of_order_is_decided_in_this_method": false}, "notes_on_the_results": {"notes": ["At their nearest, the two edges' k-points lie 0.19 Å⁻¹ apart.", "Both edges belong to the minority spin.", "The remaining notes are on the crystal's structure and ground state.", "The crystal's relaxation moved far from the starting structure.", "The magnetic order is undecided, since the lowest states are too close to rank with confidence."]}, "run_times": {"this_property": ["HSE06 single point with band energies (12 atoms, 25 k-points, bands at 3 k-points, spin-polarised): 1.7 min on 16 vCPUs (Intel Xeon)."]}}